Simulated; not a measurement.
{"formula": "Cs4Ag3SrF12", "space_group": "Im-3m", "property": "electric field gradients and quadrupole couplings", "method": {"name": "r²SCAN", "program": "dft", "known_error": "In our tests on 74 crystals, none a known magnet or with a U, 83 quadrupole couplings lay typically 10% from the measured ones, but small ones can be far off, and in four salts with nearly degenerate d orbitals Fe's Mössbauer splittings were mostly 1.6 to 3 times too large."}, "notes": ["The gradients are for atoms at rest. Vzz is the tensor's principal value of largest size. A coupling is the size of eQVzz/h, for the isotope's tabulated quadrupole moment Q (Stone, IAEA, INDC(NDS)-0833, 2021). A site's number counts its element's sites in the structure's order.", "The gradients are those of the magnetic state, whose order, uneven filling of the orbitals or slight distortion can give a site a gradient or an asymmetry that the structure's symmetry forbids. Where it makes a site's atoms differ, the largest is given. An NQR line leaves out the hyperfine field of that order, which would split it.", "The remaining notes are on the crystal's structure and ground state.", "Without a U, r²SCAN can turn an insulating oxide or halide with moments into a metal.", "r²SCAN can give a metal moments that are too large, or that the real one lacks, and can choose the wrong order."], "caution": "Some of these results are doubtful; see the notes after them.", "values": {"sites": {"Cs": {"Vzz_1e21_V_per_m2": 5.33, "asymmetry": 0.0, "Vzz_axis": "along ⟨111⟩", "isotope": "133Cs", "quadrupole_coupling_size_MHz": 0.442, "highest_NQR_line_MHz": 0.095}, "Ag": {"Vzz_1e21_V_per_m2": 4.04, "asymmetry": 0.0}, "Sr": {"Vzz_1e21_V_per_m2": 0.0}, "F1": {"Vzz_1e21_V_per_m2": 13.7, "asymmetry": 0.0}, "F2": {"Vzz_1e21_V_per_m2": 8.11, "asymmetry": 0.0}}}, "structure": {"cell": {"a": 9.029}, "sites": [["Cs", "8c", 0.25, 0.25, 0.25], ["Ag", "6b", 0, 0.5, 0.5], ["Sr", "2a", 0, 0, 0], ["F", "12d", 0.25, 0, 0.5], ["F", "12e", 0.2616, 0, 0]], "relaxed_in": "r²SCAN", "starting_structure": "a calculated one from the Alexandria database"}, "ground_state": {"method": "r²SCAN", "program": "dft", "energy_above_hull_meV_per_atom": 41, "magnetic_order": "ferromagnetic"}, "notes_on_the_results": {"notes": ["Among the atoms of Cs, Vzz lies along 4 different directions.", "At Ag, F1 and F2, a coarser mesh of k-points may change the gradient by up to a quarter, or by 0.04 × 10²¹ V/m² where it is small.", "The remaining notes are on the crystal's structure and ground state.", "The Ag ions lie on a symmetry axis and, by a rough count from the net moment, may have their d level partly filled, and no run started from a Jahn–Teller distortion that alternates from ion to ion. So r²SCAN could have missed a gap that needs such a distortion, or an order of the orbitals or charges."]}, "run_times": {"this_property": ["r²SCAN single point with electric field gradients, 2 runs (20 atoms, spin-polarised): 22 s (7×7×7 k-mesh) and 44 s (8×8×8 k-mesh) on 16 vCPUs (Intel Xeon)."]}}